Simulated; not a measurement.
{"material": "amorphous La₂O₃", "defect": "Si in place of La", "method": "These results are calculated by density functional theory, in the hybrid HSE06 unless a key names another functional. The film is modelled by 6 periodic cells, with no surface, which were chosen from 9 for a low energy and a wide gap. First the learned potential PET-MAD-S 1.6 quenched them from the melt at about 400 K/ps, with springs to keep hot anions from pairing. r²SCAN then aged each by keeping whichever of over 100 local disturbances lowered it, and r²SCAN+rVV10 relaxed it to zero stress. Plain r²SCAN then relaxed its atoms once more. Each site is a random La atom of a cell. The film only relaxes about the defect, and isn't melted or annealed with it, so an impurity that was there during growth may be bonded otherwise. Our plane-wave PAW DFT code relaxed each charge at fixed volume and spin, first in r²SCAN (500 eV) from distorted starts and from the neighbouring charges' structures, and then in HSE06 (450 eV) from the best of those, at Γ. Spin–orbit coupling and zero-point motion are left out. Charged cells have Kumagai and Oba's correction, and vertical levels that of Gake et al., both in our own code, with the film's dielectric constants from perturbation theory in r²SCAN, at Γ in one to three of its cells.", "known_error": "In our tests, mostly on vacancies, H and main-group guests in oxides and nitrides, a site's thermodynamic level in HSE06 moved by 0.05 eV in VASP at the same structures (root mean square), by 0.2 in a cell four times as large, and by 0.2 with 60% more starts, which moved a mean of six sites by 0.1. Most hardly moved, and a few by 1 eV or more. Those starts moved HSE06's vertical levels by 0.4 eV, and formation energies in both HSE06 and r²SCAN by 0.2, apart from two sites in Si₃N₄. Where we compared them, HSE06's gaps of such cells lay from about 1.5 eV under measured ones (SiO₂ and AlN) to about 1 over (Nb₂O₅), so whether a level near an edge is in a real film's gap isn't settled.", "check_against_measurements": "In HSE06, eleven vertical levels in amorphous oxides were 0.9 eV from measured absorption, photoemission and detrapping energies (root mean square), which misses our bar of 0.6, though an absorption also has the attraction that these leave out. The error in a change was 1.2 eV, against 2.1 for predicting none. HSE06's thermodynamic levels in two silicate glasses failed against redox potentials in melts: under 80% of pairs were in order, and changes were worse than predicting none. A melt compensates each charge and these cells don't, and the errors follow the defect's charge, by about 1 eV for each unit.", "definitions": "A level is the Fermi level at which two relaxed charges are equal in energy, whatever barrier lies between them. A vertical level keeps the atoms of its first charge, and has no attraction between electron and hole. Each method's edges are its own highest filled and lowest empty levels of the same cell with nothing added. They can be tail states, and they and the film's own traps can lie on the miscoordinated atoms that a fast quench leaves. U is the level at which a charge gains an electron less that at which it loses one. It is given only at sites where every carrier is on or beside the defect, and the spin on the Si changes in both steps with no bond between anions made or broken, so its mean needn't be the difference of the mean levels. A carrier counts as spread if under about half of it lies in a sphere of 15 atoms' volume. So small a cell can't hold a shallow, hydrogen-like state. A state with no unpaired electron is spin-restricted. Each method has its own state of each charge, which is the lowest that it found, except that one with a spread carrier has to be 0.7 eV lower to count, and one with a carrier trapped elsewhere 0.5 eV. Charges that weren't tried can be lower, as the film itself can trap further carriers. A bond is any contact within 0.45 Å of the covalent radii's sum that no third atom bridges at over 80°. Formation energies have the Fermi level at the method's own valence edge, and exchange atoms with Si and double hcp La. They leave out what the glass itself gained, where undoing the defect shows a gain. If the Si held all the change, its formal valence would be the charge plus 3. An atom's spin or share is that in its Voronoi cell.", "charges_tried": ["+1", "0", "−1"], "site": "4 of 6", "place_angstrom": [10.4, 11.67, 1.53], "bonds_of_the_La_that_was_there_in_r2scan": "O at 2.33, O at 2.39, O at 2.41, O at 2.44, O at 2.48, O at 2.48 Å", "the_host_cells_atoms_by_number_of_bonds_in_r2scan": {"La": {"5": 1, "6": 29, "7": 12}, "O": {"3": 2, "4": 48, "5": 13}}, "structure_before_relaxing_made_from_the_r2scan_host": {"lattice_angstrom": [[11.757, 0.444, 0.135], [0.454, 12.668, -0.64], [0.139, -0.635, 12.331]], "positions_angstrom": {"La1": [8.71, 5.43, 1.19], "La2": [9.55, 11.95, 7.87], "La3": [7.86, 2.36, 2.75], "La4": [1.95, 3.36, 6.98], "La5": [11.93, 8.4, 2.04], "La6": [4.25, 1.99, 0.21], "La7": [7.84, 1.66, 11.31], "La8": [10.74, 0.7, 5.07], "La9": [5.92, 7.7, 11.26], "La10": [7.96, 8.59, 8.49], "La11": [1.58, 0.22, 9.69], "La12": [5.89, 8.88, 5.01], "La13": [4.77, 3.44, 4.09], "La14": [8.48, 4.96, 9.33], "La15": [11.64, 6.86, 7.69], "La16": [9.58, 9.23, 5.08], "La17": [0.75, 4.05, 10.49], "La18": [1.77, 1.39, 3.23], "La19": [6.97, 2.6, 7.31], "La20": [8.02, 5.66, 5.15], "La21": [7.64, 12.29, 4.85], "La22": [10.27, 7.35, 11.23], "La23": [2.16, 4.77, 1.53], "La24": [5.25, -0.96, 9.1], "La25": [11.74, 10.65, 10.45], "La26": [5.3, 6.48, 2.18], "La27": [1.14, 10.42, 6.13], "La28": [3.4, 10.69, 11.77], "La29": [4.45, 4.34, 10.56], "La30": [5.99, 12.09, 1.92], "La31": [3.02, 10.23, 2.89], "La32": [3.41, 8.79, 8.27], "La33": [8.03, 10.83, 11.3], "La34": [2.44, 7.03, 4.78], "La35": [8.1, 8.89, 1.88], "La36": [10.56, 2.59, 7.92], "La37": [-0.41, 4.47, 4.18], "La38": [3.42, 0.09, 6.18], "La39": [2.16, 7.85, -0.99], "La40": [11.33, 1.46, 12.9], "La41": [5.42, 6.02, 7.64], "O42": [1.22, 5.28, 5.9], "O43": [2.26, 9.37, 10.19], "O44": [12.27, 3.6, 2.28], "O45": [11.42, 0.79, 2.72], "O46": [8.13, 8.54, 11.21], "O47": [9.83, 7.42, 1.35], "O48": [8.14, 11.16, 1.25], "O49": [3.04, 2.19, 5.17], "O50": [7.15, 7.37, 3.6], "O51": [9.23, 4.46, 3.45], "O52": [9.61, 6.99, 8.87], "O53": [2.68, 3.68, -0.59], "O54": [0.21, 11.49, 8.22], "O55": [11.57, 2.82, 5.55], "O56": [4.14, 5.89, 12.44], "O57": [7.67, 10.12, 3.98], "O58": [8.8, 4.18, 7.06], "O59": [11.78, 2.26, 10.63], "O60": [3.45, 11.12, 7.32], "O61": [9.78, 4.99, 11.3], "O62": [6.14, 4.03, 8.84], "O63": [3.19, -0.22, 2.12], "O64": [0.87, 6.11, 3.08], "O65": [4.05, 6.95, 9.64], "O66": [11.14, 9.86, 0.01], "O67": [1.39, 9.01, 4.0], "O68": [4.2, 7.62, 6.37], "O69": [7.09, 7.39, 6.56], "O70": [13.69, 14.31, 7.12], "O71": [5.5, 10.52, 0.1], "O72": [5.76, 9.51, 9.17], "O73": [6.49, 4.34, 2.66], "O74": [6.12, 1.35, 4.09], "O75": [7.22, -0.28, 10.12], "O76": [0.99, 5.61, 12.44], "O77": [6.4, 1.03, 0.96], "O78": [5.87, 2.76, 11.55], "O79": [8.88, 1.02, 6.71], "O80": [3.78, -0.25, 10.81], "O81": [12.29, 7.08, 9.96], "O82": [5.61, 0.5, 7.2], "O83": [6.84, 6.63, 9.42], "O84": [1.34, 8.31, 6.98], "O85": [6.98, 7.05, 0.62], "O86": [3.42, 2.74, 2.22], "O87": [8.81, 0.43, 3.86], "O88": [9.71, -0.54, 12.38], "O89": [10.12, 6.95, 5.48], "O90": [10.69, 11.2, 5.74], "O91": [6.01, 4.39, 5.95], "O92": [0.95, -0.69, 11.87], "O93": [3.63, 5.39, 3.43], "O94": [8.66, 2.35, 9.26], "O95": [4.29, 8.31, 3.43], "O96": [7.96, 10.53, 6.83], "O97": [9.0, 3.03, 0.78], "O98": [5.02, 11.23, 4.12], "O99": [2.27, 9.46, 0.83], "O100": [10.22, 9.7, 2.94], "O101": [9.67, 10.15, 9.38], "O102": [11.62, 4.51, 8.41], "O103": [2.73, 4.11, 9.02], "O104": [1.92, 11.98, 4.32], "Si105": [10.4, 11.67, 1.53]}}, "gap_in_hse06_ev": 4.81, "gap_in_r2scan_ev": 3.78, "levels": [{"charges": "+1/0", "above_valence_edge_in_hse06_ev": 3.95, "below_conduction_edge_in_hse06_ev": 0.86, "above_valence_edge_in_r2scan_ev": 3.18, "notes_on_hse06": ["Here a carrier lies mainly on the film's atoms beyond the defect's first neighbours at charge 0, in a trap that the film has anyway or that the defect made."]}, {"charges": "0/−1", "above_valence_edge_in_hse06_ev": 4.37, "below_conduction_edge_in_hse06_ev": 0.44, "above_valence_edge_in_r2scan_ev": 3.58, "notes_on_hse06": ["Here a carrier lies mainly on the film's atoms beyond the defect's first neighbours at charge 0, in a trap that the film has anyway or that the defect made."]}], "vertical_levels": [{"from_charge": "−1", "to_charge": "0", "above_valence_edge_in_hse06_ev": 1.68, "below_conduction_edge_in_hse06_ev": 3.14}], "gained_by_the_glass_itself_in_hse06_ev": 0.09, "gained_by_the_glass_itself_in_r2scan_ev": 0.09, "states_in_hse06": [{"charge": "+1", "unpaired_electrons": 0, "lowest_of_the_charges_tried_at_fermi_levels": "below 3.95 eV", "formation_energy_in_r2scan_ev": -1.11, "correction_included_in_hse06_ev": -0.16, "bonds_of_the_added_Si": "O at 1.62, O at 1.64, O at 1.64, O at 1.64 Å", "unpaired_electrons_tried_in_either_method": [0], "starts": {"HSE06": 1, "r²SCAN": 8}, "largest_force_ev_per_angstrom": 0.031, "relaxed_positions_of_atoms_that_moved_over_0.15_angstrom": {"La2": [9.59, 12.13, 7.89], "La3": [7.6, 2.31, 2.44], "La4": [2.17, 3.41, 7.06], "La5": [11.92, 8.62, 1.96], "La7": [7.8, 2.14, 10.88], "La8": [10.76, 0.28, 4.7], "La9": [6.01, 7.77, 11.15], "La10": [8.03, 8.78, 8.42], "La11": [1.49, 0.22, 9.83], "La14": [8.72, 5.14, 9.03], "La15": [11.84, 6.79, 7.71], "La16": [9.5, 9.02, 5.12], "La17": [0.44, 3.94, 10.66], "La19": [7.08, 2.59, 7.2], "La20": [8.03, 5.71, 4.96], "La21": [7.52, 12.22, 4.92], "La25": [11.7, 10.62, 10.64], "La27": [1.06, 10.33, 6.25], "La30": [5.8, 12.12, 1.99], "La33": [7.85, 10.95, 11.3], "La35": [7.96, 8.91, 1.74], "La36": [10.66, 2.62, 7.36], "La40": [11.23, 1.28, 13.16], "La41": [5.36, 5.88, 7.69], "O45": [11.73, 0.74, 2.75], "O46": [8.23, 8.62, 11.41], "O47": [9.77, 7.61, 1.39], "O50": [7.07, 7.38, 3.46], "O51": [9.28, 4.69, 3.28], "O52": [9.8, 7.24, 8.78], "O53": [2.68, 3.79, -0.85], "O55": [11.57, 2.54, 5.22], "O56": [4.02, 5.8, 12.48], "O57": [7.82, 10.06, 3.98], "O58": [8.94, 4.18, 6.87], "O59": [11.84, 2.14, 11.05], "O60": [3.59, 11.04, 7.35], "O62": [6.74, 3.82, 9.11], "O65": [4.19, 7.02, 9.7], "O66": [11.62, 9.37, -0.35], "O68": [4.46, 7.6, 6.45], "O69": [7.69, 7.87, 6.23], "O70": [13.9, 14.39, 7.27], "O72": [6.04, 9.68, 9.42], "O75": [7.18, 0.01, 10.24], "O77": [6.22, 0.97, 1.02], "O78": [5.79, 2.85, 11.67], "O79": [8.84, 0.92, 6.32], "O81": [12.46, 6.71, 9.89], "O83": [7.0, 6.73, 9.19], "O84": [1.53, 8.2, 6.99], "O87": [8.91, 0.38, 3.23], "O88": [9.71, -1.02, 13.05], "O89": [10.22, 6.83, 5.23], "O90": [10.61, 10.93, 5.88], "O92": [0.85, -0.81, 11.95], "O94": [8.98, 1.96, 8.88], "O96": [7.72, 10.85, 6.98], "O97": [8.87, 3.03, 0.59], "O100": [10.39, 10.59, 2.33], "O101": [9.53, 10.44, 9.54], "O102": [11.72, 4.39, 8.4], "O103": [3.77, 4.34, 8.33], "O104": [1.88, 11.85, 4.53], "Si105": [9.57, 11.78, 1.58]}}, {"charge": "0", "unpaired_electrons": 1, "carriers": "some trapped elsewhere in the film", "lowest_of_the_charges_tried_at_fermi_levels": "above 3.95 eV and below 4.37 eV", "formation_energy_in_r2scan_ev": 2.06, "bonds_of_the_added_Si": "O at 1.62, O at 1.64, O at 1.64, O at 1.65 Å", "atoms_with_most_spin": [{"atom": "La16", "spin": 0.31, "from_the_added_atom_angstrom": 4.5, "bonds": "O at 2.31, O at 2.33, O at 2.43, O at 2.50, O at 3.18 Å"}, {"atom": "La10", "spin": 0.13, "from_the_added_atom_angstrom": 6.2, "bonds": "O at 2.37, O at 2.40, O at 2.43, O at 2.46, O at 2.51, O at 2.60, O at 3.08 Å"}, {"atom": "La15", "spin": 0.1, "from_the_added_atom_angstrom": 7.8, "bonds": "O at 2.28, O at 2.35, O at 2.43, O at 2.43, O at 2.56, O at 2.95 Å"}], "unpaired_electrons_tried_in_either_method": [1], "starts": {"HSE06": 2, "r²SCAN": 22}, "largest_force_ev_per_angstrom": 0.022, "relaxed_positions_of_atoms_that_moved_over_0.15_angstrom": {"La2": [9.58, 12.11, 7.87], "La3": [7.59, 2.31, 2.44], "La4": [2.15, 3.44, 7.07], "La5": [11.92, 8.62, 1.98], "La7": [7.78, 2.12, 10.89], "La8": [10.73, 0.33, 4.71], "La9": [6.05, 7.78, 11.16], "La10": [8.13, 8.75, 8.41], "La11": [1.48, 0.19, 9.82], "La14": [8.72, 5.09, 9.08], "La15": [11.79, 6.85, 7.71], "La16": [9.56, 9.02, 5.17], "La17": [0.45, 3.94, 10.64], "La18": [1.75, 1.53, 3.32], "La20": [8.02, 5.71, 4.98], "La25": [11.67, 10.6, 10.64], "La27": [0.99, 10.3, 6.23], "La30": [5.78, 12.12, 1.99], "La33": [7.81, 10.94, 11.29], "La36": [10.63, 2.63, 7.37], "La38": [3.32, 0.09, 6.3], "La40": [11.23, 1.28, 13.14], "O45": [11.73, 0.76, 2.74], "O46": [8.27, 8.61, 11.48], "O47": [9.79, 7.56, 1.41], "O48": [8.0, 11.24, 1.33], "O50": [7.05, 7.38, 3.47], "O51": [9.27, 4.65, 3.29], "O52": [9.79, 7.14, 8.92], "O53": [2.69, 3.81, -0.85], "O55": [11.58, 2.59, 5.22], "O57": [7.82, 10.05, 4.02], "O58": [8.91, 4.18, 6.9], "O59": [11.87, 2.14, 11.04], "O60": [3.58, 11.05, 7.35], "O62": [6.73, 3.79, 9.16], "O63": [3.09, -0.27, 2.21], "O65": [4.21, 7.05, 9.7], "O66": [11.64, 9.37, -0.35], "O68": [4.46, 7.6, 6.46], "O69": [7.65, 7.82, 6.25], "O70": [13.9, 14.41, 7.29], "O72": [6.17, 9.71, 9.47], "O75": [7.14, 0.02, 10.23], "O77": [6.2, 0.98, 1.02], "O78": [5.79, 2.86, 11.7], "O79": [8.76, 1.02, 6.31], "O81": [12.51, 6.71, 9.86], "O83": [7.01, 6.71, 9.21], "O84": [1.58, 8.18, 6.96], "O87": [8.89, 0.36, 3.24], "O88": [9.67, -1.0, 13.04], "O89": [10.2, 6.8, 5.22], "O92": [0.82, -0.83, 11.93], "O94": [8.99, 1.93, 8.91], "O96": [7.71, 10.87, 6.97], "O97": [8.86, 3.0, 0.6], "O100": [10.34, 10.55, 2.26], "O101": [9.5, 10.5, 9.58], "O103": [3.79, 4.35, 8.32], "O104": [1.85, 11.85, 4.55], "Si105": [9.54, 11.77, 1.56]}}, {"charge": "−1", "unpaired_electrons": 0, "carriers": "on or beside the defect", "lowest_of_the_charges_tried_at_fermi_levels": "above 4.37 eV", "formation_energy_in_r2scan_ev": 5.65, "correction_included_in_hse06_ev": 0.25, "bonds_of_the_added_Si": "O at 1.69, O at 1.69, O at 1.69, La at 3.06, La at 3.54 Å", "other_minima": [{"uncorrected_energy_over_this_in_hse06_ev": 0.16, "unpaired_electrons": 0}], "unpaired_electrons_tried_in_either_method": [0, 2], "starts": {"HSE06": 2, "r²SCAN": 30}, "largest_force_ev_per_angstrom": 0.017, "relaxed_positions_of_atoms_that_moved_over_0.15_angstrom": {"La3": [7.56, 2.28, 2.42], "La4": [2.16, 3.54, 7.12], "La5": [11.92, 8.6, 1.94], "La7": [7.84, 2.05, 10.86], "La8": [10.73, 0.35, 4.65], "La10": [7.85, 8.73, 8.35], "La11": [1.47, 0.22, 9.79], "La12": [5.86, 8.88, 5.18], "La14": [8.74, 5.14, 9.06], "La16": [9.66, 9.38, 4.93], "La17": [0.44, 3.98, 10.61], "La18": [1.82, 1.5, 3.38], "La19": [7.12, 2.57, 7.23], "La24": [5.19, -1.0, 9.24], "La25": [11.68, 10.59, 10.64], "La27": [1.16, 10.48, 6.27], "La28": [3.19, 10.66, 11.85], "La29": [4.65, 4.34, 10.66], "La30": [5.9, 11.96, 2.07], "La35": [7.94, 8.95, 1.77], "La36": [10.72, 2.62, 7.39], "La37": [-0.33, 4.49, 4.02], "La38": [3.41, 0.14, 6.34], "La40": [11.25, 1.28, 13.18], "O45": [11.83, 0.74, 2.73], "O46": [8.33, 8.59, 11.63], "O47": [9.81, 7.57, 1.37], "O48": [5.83, 10.01, 0.85], "O49": [3.12, 2.28, 5.35], "O51": [9.33, 4.74, 3.29], "O52": [9.69, 7.27, 8.8], "O53": [2.81, 3.76, -0.75], "O55": [11.57, 2.59, 5.17], "O58": [8.93, 4.17, 6.9], "O59": [11.88, 2.2, 11.14], "O60": [3.17, 11.4, 7.47], "O62": [6.82, 3.71, 9.22], "O65": [4.18, 7.13, 9.68], "O66": [11.67, 9.37, -0.33], "O67": [1.25, 9.04, 3.92], "O68": [4.15, 7.33, 6.41], "O70": [13.61, 14.63, 7.37], "O71": [6.14, 10.48, -2.28], "O72": [5.54, 9.71, 7.38], "O75": [7.22, -0.07, 10.17], "O77": [6.25, 0.82, 1.08], "O78": [5.86, 2.74, 11.74], "O79": [8.79, 0.99, 6.3], "O80": [3.64, -0.31, 10.94], "O81": [12.45, 6.79, 9.83], "O87": [8.81, 0.3, 3.26], "O88": [9.77, -1.08, 13.13], "O89": [10.11, 7.17, 5.41], "O90": [10.83, 11.26, 5.67], "O92": [0.84, -0.82, 11.95], "O94": [9.07, 1.89, 8.9], "O95": [4.17, 8.35, 3.6], "O96": [8.4, 10.38, 6.66], "O97": [8.88, 2.96, 0.62], "O98": [4.97, 11.31, 4.26], "O100": [10.28, 10.5, 2.46], "O101": [9.57, 10.4, 9.56], "O103": [3.8, 4.27, 8.45], "O104": [1.97, 11.97, 4.5], "Si105": [9.39, 11.64, 1.59]}}]}